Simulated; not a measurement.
{"formula": "C15H14F2N2Si", "space_group": "P-1", "property": "relaxed structure and formation energy", "method": {"name": "r²SCAN+rVV10", "program": "dft", "known_error": "On molecular and organic crystals with hydrogen in our tests, none with a Hubbard U, it put 14 formation energies 0.1 eV per atom below their measured enthalpies, and made volumes 5% too small, on average. Its competing phases and elements may have used any of our builds. Put on one zero, their energies agreed within 0.13 meV per atom in nine of ten, but about one magnetic run in fifty ended in another state."}, "notes": ["The hull is built from a list of measured and predicted phases of these elements, in the same method. Most of those were relaxed by a learned potential and then loosely by DFT, which in a few left the potential's cell as it was.", "The formation energy leaves out zero-point energy, which matters with so much hydrogen.", "The cohesive energy is relative to free atoms, and not to free molecules.", "An organic compound can lie far above the hull and still keep, since its bonds change only over high barriers.", "The groups are judged by their atoms' distances, and leave out bonds to metals.", "A label such as N1 counts that element's sites, in the structure's order.", "The formation energy is relative to N₂ molecules, H₂ molecules, diamond Si, graphite and F₂ molecules.", "Our list of phases has no other structure of this formula, so none was compared."], "caution": "Some of these results are doubtful; see the notes after them.", "values": {"formation_energy_eV_per_atom": -0.212, "energy_above_hull_meV_per_atom": 262, "cohesive_energy_eV_per_atom": 5.05, "band_gap_eV": 1.99, "gap_is_direct": true, "least_direct_gap_eV": 1.99, "density_g_per_cm3": 1.49, "volume_Å3_per_atom": 9.46, "magnetic_order": "none", "covalent_groups_of_non_metals_per_formula_unit": {"C15H14F2N2Si": 1}, "dimensions_of_bonding": 0, "is_polar": false, "nearest_neighbours_Å": {"H–C": 1.08, "N–N": 1.26, "C–C": 1.33, "Si–F": 1.61}, "neighbours": {"N1 and N2": "1 N at 1.26 Å and 1 C at 1.40 to 1.41 Å (N–N–C 112 to 117°)", "H1, H2, H3, H4, H5, H6, H7, H8, H9, H10, H11, H12, H13 and H14": "1 C at 1.08 to 1.10 Å", "Si": "2 F at 1.61 and 1.64 Å (96° apart) and 2 C at 1.86 and 1.88 Å [SiF₂C₂, with angles of 96 to 120°]", "C1, C3, C4, C5, C8, C9, C10, C11, C12 and C14": "1 H at 1.08 to 1.09 Å and 2 C at 1.33 to 1.49 Å (C–C–C 119 to 125°)", "C2": "2 C at 1.39 and 1.40 Å (117° apart) and 1 Si at 1.86 Å", "C6 and C7": "2 C at 1.39 to 1.40 Å and 1 N at 1.40 to 1.41 Å", "C13": "2 H at 1.09 and 1.10 Å (107° apart), 1 C at 1.49 Å and 1 Si at 1.88 Å (C–C–Si 113°)", "C15": "2 H at 1.08 Å (117° apart) and 1 C at 1.33 Å", "F1 and F2": "1 Si at 1.61 to 1.64 Å"}, "lowest_mixture_of_other_formulas": [{"formula": "CH4", "space_group": "I-43m", "share_of_atoms": 0.368, "formation_energy_eV_per_atom": -0.258, "structure_is_from": "the Materials Project"}, {"formula": "C", "share_of_atoms": 0.368}, {"formula": "Si(NH3)2F4", "space_group": "P2_1/c", "share_of_atoms": 0.143, "formation_energy_eV_per_atom": -1.666, "structure_is_from": "the Materials Project"}, {"formula": "Si(NH3)2F4·2NH3", "space_group": "Cmce", "share_of_atoms": 0.077, "formation_energy_eV_per_atom": -1.173, "structure_is_from": "the Materials Project"}, {"formula": "Si2N3H", "space_group": "Cmc2_1", "share_of_atoms": 0.044, "formation_energy_eV_per_atom": -1.14, "structure_is_from": "Alexandria"}], "energy_above_that_mixture_meV_per_atom": 262}, "structure": {"cell": {"a": 7.034, "b": 9.514, "c": 10.282, "alpha": 75, "beta": 87.83, "gamma": 75.61}, "sites": [["N", "2i", 0.2105, 0.1278, 0.4514], ["N", "2i", 0.2622, 0.9868, 0.4942], ["H", "2i", 0.0889, 0.0654, 0.9066], ["H", "2i", 0.0988, 0.4125, 0.3286], ["H", "2i", 0.118, 0.528, 0.0879], ["H", "2i", 0.1789, 0.7924, 1.0134], ["H", "2i", 0.2533, 0.367, 0.9318], ["H", "2i", 0.3123, 0.6125, 0.8772], ["H", "2i", 0.2808, 0.4864, 0.6984], ["H", "2i", 0.3053, 0.4108, 0.4791], ["H", "2i", 0.3489, 0.7078, 0.6294], ["H", "2i", 0.3164, 0.7388, 0.2717], ["H", "2i", 0.3566, 0.9768, 0.2655], ["H", "2i", 0.3748, 0.0943, 0.0215], ["H", "2i", 0.4059, 0.5927, 0.1799], ["H", "2i", 0.4644, 0.237, 0.5576], ["Si", "2i", 0.1205, 0.2456, 0.6195], ["C", "2i", 0.1442, 0.9876, 0.8454], ["C", "2i", 0.1644, 0.0428, 0.708], ["C", "2i", 0.1613, 0.3428, 0.2622], ["C", "2i", 0.172, 0.4075, 0.1257], ["C", "2i", 0.1958, 0.8333, 0.9059], ["C", "2i", 0.227, 0.1873, 0.3125], ["C", "2i", 0.2388, 0.9378, 0.6332], ["C", "2i", 0.2472, 0.3182, 0.039], ["C", "2i", 0.2704, 0.732, 0.8294], ["C", "2i", 0.2921, 0.7838, 0.6919], ["C", "2i", 0.3049, 0.0969, 0.2254], ["C", "2i", 0.3146, 0.1631, 0.0897], ["C", "2i", 0.3405, 0.3251, 0.5752], ["C", "2i", 0.3942, 0.394, 0.6785], ["C", "2i", 0.435, 0.649, 0.2535], ["F", "2i", 0.0367, 0.3151, 0.747], ["F", "2i", 0.0728, 0.672, 0.4761]], "relaxed_in": "r²SCAN+rVV10", "before_relaxation": {"source": "a measured one from the Crystallography Open Database", "space_group": "P-1", "cell": {"a": 7.192, "b": 9.719, "c": 10.504, "alpha": 74.2, "beta": 87.53, "gamma": 75.58}, "sites": [["N", "2i", 0.2142, 0.1327, 0.4501], ["N", "2i", 0.2577, 0.9941, 0.492], ["H", "2i", 0.102, 0.058, 0.8926], ["H", "2i", 0.116, 0.4, 0.319], ["H", "2i", 0.132, 0.508, 0.0911], ["H", "2i", 0.179, 0.803, 0.992], ["H", "2i", 0.261, 0.359, 0.95], ["H", "2i", 0.288, 0.638, 0.862], ["H", "2i", 0.302, 0.473, 0.695], ["H", "2i", 0.314, 0.394, 0.4968], ["H", "2i", 0.32, 0.732, 0.6293], ["H", "2i", 0.334, 0.733, 0.276], ["H", "2i", 0.353, 0.998, 0.2646], ["H", "2i", 0.37, 0.102, 0.0359], ["H", "2i", 0.406, 0.604, 0.198], ["H", "2i", 0.448, 0.246, 0.5605], ["Si", "2i", 0.1259, 0.2494, 0.6244], ["C", "2i", 0.1462, 0.9913, 0.8401], ["C", "2i", 0.1664, 0.0484, 0.7046], ["C", "2i", 0.1686, 0.3421, 0.2599], ["C", "2i", 0.1791, 0.4048, 0.1251], ["C", "2i", 0.1908, 0.8394, 0.8984], ["C", "2i", 0.2317, 0.1902, 0.3112], ["C", "2i", 0.2332, 0.9464, 0.6307], ["C", "2i", 0.252, 0.3164, 0.0422], ["C", "2i", 0.2575, 0.7418, 0.8226], ["C", "2i", 0.2779, 0.7949, 0.6874], ["C", "2i", 0.3068, 0.1003, 0.2278], ["C", "2i", 0.3169, 0.1646, 0.0938], ["C", "2i", 0.3403, 0.3254, 0.5766], ["C", "2i", 0.3998, 0.3938, 0.6749], ["C", "2i", 0.4349, 0.6511, 0.2604], ["F", "2i", 0.0459, 0.3134, 0.7491], ["F", "2i", 0.059, 0.6716, 0.4707]]}}, "measured": ["Measured at 120 K: a = 7.192 Å, b = 9.719 Å, c = 10.504 Å, α = 74.20°, β = 87.53° and γ = 75.58° (Journal of the American Chemical Society, 2004; COD 4112581). The relaxed volume is 5.9% smaller. In the measured cell, the relaxed fractional coordinates put every atom but H within 0.13 Å of its measured place, and every H within 0.28 Å. A measured place of H is often rough, above all where it was found with X-rays, which hardly see H and put it too near the atom that it is bonded to."], "notes_on_the_results": {"notes": ["DFT reaches this structure both by itself and after a learned potential has taken the relaxation's first steps. No distortion of lower symmetry was looked for, except any that an order of spins or orbitals brings, so the crystal may be unstable against one.", "Its volume ends 6% smaller than in the measured structure from which it began. The calculation leaves out thermal and zero-point expansion.", "The strongest bonds, judged by their lengths, form separate H₁₄SiC₁₅N₂F₂ groups, and the shortest contact between those is H–H at 2.21 Å. Between atoms other than H it is C–F at 3.18 Å.", "No moments survive from a start with parallel spins.", "The band gap is direct, at Γ.", "In our tests on crystals of molecules, so narrow a gap in r²SCAN+rVV10 was typically 25 to 40% narrower than HSE06's, which may itself be too narrow."]}, "run_times": {"relaxation_and_ground_state": ["The learned potential PET-MAD, first guess at the structure, which DFT may not use (68 atoms): 60 s on 4 vCPUs (AMD EPYC).", "r²SCAN+rVV10 single point, 2 runs (68 atoms, 18 k-points, spin-polarised): 32 to 33 s each on 16 vCPUs (Intel Xeon).", "r²SCAN+rVV10 relaxation, 5 runs (68 atoms): from 15 s (18 k-points, 2 steps) to 44 s (12 k-points, 12 steps) on 16 vCPUs, summing to 2.3 min.", "r²SCAN+rVV10 single point with band energies, 2 runs (68 atoms, 18 k-points): 16 s (bands at 64 k-points) and 35 s (bands at 14 k-points) on 16 vCPUs.", "Together these used 72 vCPU-minutes."]}}